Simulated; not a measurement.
{"formula": "Rb2TeI2Br4", "space_group": "I4/m", "property": "refractive index and optical absorption", "method": {"name": "r²SCAN+rVV10 by independent particles, moved to HSE06's gap, without excitons, local fields, phonons or spin–orbit coupling", "program": "dft", "known_error": "In our tests on 54 crystals with direct gaps over 1.2 eV, it missed the refractive index measured below the gap by 3% on average, while Abbe numbers were about a quarter too high, and absorption near the edge was often only half the measured."}, "notes": ["The onsets share the error of HSE06's gap. In our tests on 150 semiconductors to which it gave 1 to 4 eV, HSE06 missed the measured gap by 0.3 eV on average, and was up to about 1 eV too narrow in ionic ones.", "Coordinates of k are in the reciprocal axes of the conventional cell.", "The remaining notes are on the crystal's structure and ground state.", "The gap of a halide in r²SCAN+rVV10 is typically 25 to 35% too narrow, by our tests.", "With spin–orbit coupling a gap in r²SCAN+rVV10 is usually too narrow, so it needn't be nearer the real one than the gap without."], "caution": "Some of these results are doubtful; see the notes after them.", "structure": {"cell": {"a": 7.614, "c": 11.49}, "sites": [["Rb", "4d", 0, 0.5, 0.25], ["Te", "2a", 0, 0, 0], ["I", "4e", 0, 0, 0.2562], ["Br", "8h", 0.1963, 0.2982, 0]], "relaxed_in": "r²SCAN+rVV10", "starting_structure": "a calculated one, made by putting other elements into a structure from the Materials Project or the Crystallography Open Database and relaxing it with the learned potential PET-OMat"}, "values": {"refractive_index_at_long_wavelengths": 2.3, "electronic_permittivity": 5.27, "refractive_index_at_589_nm": 2.62, "refractive_index_at_589_nm_by_polarisation": {"across c": 2.43, "along c": 2.96}, "birefringence_at_long_wavelengths": 0.26, "birefringence_at_589_nm": 0.534, "abbe_number": null, "onset_of_direct_absorption_at_1_per_μm_eV": 2.64, "onset_above_band_gap_eV": 0.42, "onset_of_direct_absorption_at_10_per_μm_eV": 2.7, "direct_absorption_at_589_nm_per_μm": 0, "efficiency_of_an_ideal_solar_cell_0.5_μm_thick_by_direct_absorption_percent": 8.1}, "ground_state": {"method": "r²SCAN+rVV10", "program": "dft", "energy_above_hull_meV_per_atom": 4, "magnetic_order": "none"}, "notes_on_the_results": {"notes": ["Every transition is moved up by 0.39 eV, which makes the least direct gap 2.64 eV, as in HSE06. The band gap in HSE06 is 2.22 eV, and without phonons nothing is absorbed between the two.", "The transition across r²SCAN+rVV10's least direct gap, at the zone-boundary point k = (0.5, 0, 0.5), is allowed: its Kane energy 2|p|²/m is 1.86 eV, as a mean over polarisations (0.49 across c and 4.6 along c).", "Up to 10 eV, the mean ε₂, smoothed by 0.1 eV, has peaks of 7.5 at 3.0 eV, 6.9 at 3.6 eV and 5.6 at 8.6 eV.", "The mean index rises by 0.5227 from 656 to 486 nm, for an Abbe number of 3.1, which doesn't count, since the crystal absorbs at or near those wavelengths.", "Sunlight (AM1.5G) offers 10.3 mA/cm² above the band gap of 2.22 eV, of which a film 500 nm thick on a mirror, with no reflection at its front, absorbs 4.6 by direct transitions. With only the radiative loss of a perfect absorber with that gap, a film's efficiency would be 8.1%. With so indirect a gap a real film also absorbs with a phonon's help, as silicon does, and could be far more efficient.", "Spin–orbit coupling, which is left out, narrows the least direct gap by 0.19 eV, and may move the onsets by as much."]}, "run_times": {"this_property": ["HSE06 single point with band energies (9 atoms, 3×3×3 k-mesh, bands at 4 k-points): 24 s on 16 vCPUs (Intel Xeon).", "r²SCAN+rVV10 single point with independent-particle optics (9 atoms, 4×4×4 k-mesh, 105 bands, k·p interpolation between the k-points): 55 s on 4 vCPUs (Intel Xeon).", "r²SCAN+rVV10 single point with independent-particle optics (9 atoms, 4×4×4 k-mesh, 1 k-point for the optics, 20 empty bands): 49 s on 4 vCPUs (Intel Xeon).", "Together these used 13 vCPU-minutes."]}}